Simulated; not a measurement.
{"formula": "Ag2Zn6Ga3", "space_group": "P-1", "property": "electric field gradients and quadrupole couplings", "method": {"name": "r²SCAN", "program": "dft", "known_error": "In our tests on 74 crystals, 83 quadrupole couplings of various elements lay typically 10% from the measured ones, and within 25% four times in five, though small ones can be far off."}, "notes": ["The gradients are for atoms at rest. Vzz is the tensor's principal value of largest size. A coupling is the size of eQVzz/h, for the isotope's tabulated quadrupole moment Q (Stone, IAEA, INDC(NDS)-0833, 2021). A site's number counts its element's sites in the structure's order."], "caution": "Some of these results are doubtful; see the notes after them.", "structure": {"cell": {"a": 5.354, "b": 6.053, "c": 6.148, "alpha": 106.66, "beta": 105.95, "gamma": 102.46}, "sites": [["Ag", "2i", 0.276, 0.4548, 0.0912], ["Zn", "2i", 0.1838, 0.6369, 0.7268], ["Zn", "2i", 0.3459, 0.2766, 0.4623], ["Zn", "2i", 0.4464, 0.0884, 0.8269], ["Ga", "1a", 0, 0, 0], ["Ga", "2i", 0.1239, 0.8136, 0.3726]], "relaxed_in": "r²SCAN", "starting_structure": "a calculated one from the Alexandria database"}, "values": {"sites": {"Ag": {"Vzz_1e21_V_per_m2": -3.25, "asymmetry": 0.95}, "Zn1": {"Vzz_1e21_V_per_m2": 4.07, "asymmetry": 0.45, "isotope": "67Zn", "quadrupole_coupling_size_MHz": 12.0, "highest_NQR_line_MHz": 3.48}, "Zn2": {"Vzz_1e21_V_per_m2": 4.17, "asymmetry": 0.45, "isotope": "67Zn", "quadrupole_coupling_size_MHz": 12.3, "highest_NQR_line_MHz": 3.56}, "Zn3": {"Vzz_1e21_V_per_m2": 4.52, "asymmetry": 0.65, "isotope": "67Zn", "quadrupole_coupling_size_MHz": 13.3, "highest_NQR_line_MHz": 3.74}, "Ga1": {"Vzz_1e21_V_per_m2": -7.08, "asymmetry": 0.71, "Vzz_axis": "at 14° to its shortest bond (to Ag)", "isotope": "69Ga", "quadrupole_coupling_size_MHz": 29.3, "highest_NQR_line_MHz": 15.8}, "Ga2": {"Vzz_1e21_V_per_m2": 6.35, "asymmetry": 0.56, "Vzz_axis": "at 86° to its shortest bond (to Zn)", "isotope": "69Ga", "quadrupole_coupling_size_MHz": 26.2, "highest_NQR_line_MHz": 13.8}}}, "ground_state": {"method": "r²SCAN", "program": "dft", "energy_above_hull_meV_per_atom": 73, "magnetic_order": "none"}, "notes_on_the_results": {"notes": ["By Löwdin's projections, Ga1's p orbital along the axis of Vzz holds 1.11 electrons, and the two across it 0.89 each on average; Ga2's p orbital along the axis of Vzz holds 0.90 electrons, and the two across it 1.05 each on average. These counts move charge from anions to cations, so they compare only between sites with like neighbours, and to about 0.03 electron. In our tests such counts followed large changes of a gradient, but not always those of about 10%.", "At Ag, Zn1, Zn2 and Zn3, a coarser mesh of k-points may change the gradient by up to a quarter, or by 0.04 × 10²¹ V/m² where it is small.", "Where the asymmetry is near 1, Vzz's sign and axis say little."]}, "run_times": {"this_property": ["r²SCAN single point with electric field gradients, 2 runs (11 atoms): 23 s (504 k-points) and 46 s (1,188 k-points) on 16 vCPUs (AMD EPYC).", "r²SCAN single point (11 atoms, 504 k-points): 32 s on 16 vCPUs (AMD EPYC).", "Together these used 27 vCPU-minutes."]}}